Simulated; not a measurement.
{"formula": "K5AsS4F2", "space_group": "Amm2", "property": "spin–orbit splittings at the band edges", "method": {"name": "r²SCAN with spin–orbit coupling", "program": "dft", "known_error": "In our tests on 11 semiconductors with no atom heavier than tellurium, r²SCAN's split-off energies were typically 5% under the measured ones (in Carrier and Wei, arXiv:cond-mat/0403409), while its gaps are usually too narrow, and its spin splittings have had only one test against measurement (Sakano et al., arXiv:1205.3005)."}, "notes": ["The bands, and so the gap, were made self-consistent with spin–orbit coupling, with no atom moved.", "Coordinates of k are in the reciprocal axes of the conventional cell.", "The remaining notes are on the crystal's structure and ground state.", "The gap in r²SCAN+rVV10 is typically 20 to 30% too narrow, by our tests."], "values": {"r²SCAN_gap_without_the_coupling_eV": 2.36, "r²SCAN_gap_with_the_coupling_eV": 2.36, "valence_top_at": "zone-boundary point k = (0.5, 1, 0)", "conduction_bottom_at": "zone-boundary point k = (0, 1, 0)", "valence_spin_splitting_meV": 0, "valence_spin_splitting_coefficient_α_eV_Å": "under 0.05", "conduction_spin_splitting_meV": 0, "conduction_spin_splitting_coefficient_α_eV_Å": "under 0.05"}, "structure": {"cell": {"a": 8.137, "b": 11.48, "c": 6.997}, "sites": [["K", "2a", 0, 0, 0], ["K", "8f", 0.2228, 0.208, 0.3864], ["As", "2b", 0.5, 0, 0.8842], ["S", "4c", 0.2808, 0, 0.705], ["S", "4e", 0.5, 0.1502, 0.072], ["F", "4d", 0, 0.2054, 0.1238]], "relaxed_in": "r²SCAN+rVV10", "starting_structure": "a calculated one from the Alexandria database"}, "ground_state": {"method": "r²SCAN+rVV10", "program": "dft", "energy_above_hull_meV_per_atom": 68, "magnetic_order": "none"}, "notes_on_the_results": {"notes": ["Without the coupling, neither edge is a threefold level that lies clear of the other bands, so no split-off energy is given.", "Spins at the valence edge: the band's two branches lie within 1 meV of each other. Near the zone-boundary point k = (0.5, 1, 0) they have no splitting that is linear in k, or one with a coefficient under 0.05 eV Å. The fit gives about 0.009, which is too small to be resolved here.", "Spins at the conduction edge: the band's two branches lie within 1 meV of each other. Near the zone-boundary point k = (0, 1, 0) they have no splitting that is linear in k, or one with a coefficient under 0.05 eV Å."]}, "run_times": {"this_property": ["r²SCAN single point, 2 runs (12 atoms): 16 s (36 k-points) and 19 s (128 k-points) on 4 vCPUs.", "r²SCAN single point with band energies (12 atoms, 36 k-points, bands at 59 k-points): 14 s on 16 vCPUs (Intel Xeon).", "r²SCAN single point with band energies (12 atoms, 36 k-points, bands at 19 k-points): 22 s on 4 vCPUs (Intel Xeon).", "r²SCAN+SOC single point with band energies (12 atoms, 36 k-points, with a search for the band edges over many further k-points): 43 s on 16 vCPUs (Intel Xeon).", "Together these used 19 vCPU-minutes."]}}